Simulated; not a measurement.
{"formula": "MgCr2Ir3", "space_group": "P4/mmm", "property": "plasma frequency and Fermi velocity", "method": {"name": "r²SCAN", "program": "The DFT code and BoltzTraP2 26.3.1", "known_error": "In our tests on 28 metals, its plasma frequencies missed the measured ones by 13% in the median and were mostly too high, most of all in the magnets Fe and FeSn, at 1.7 and 2.6 times the measured."}, "notes": ["BoltzTraP2 interpolated the bands from 2044 irreducible k-points. The sums over the Fermi surface are at 300 K, without spin–orbit coupling. The plasma frequency is Drude's, unscreened. All electrons are taken to have one mean free path λ, which isn't calculated. Correlations that make electrons heavier are left out.", "These are the figures of the magnetic order that is given, and can change much with that order.", "The remaining notes are on the crystal's structure and ground state.", "r²SCAN puts the magnetic metals Cr, Fe and Co too low in energy beside many of their compounds, so one that has been made can seem unstable, most of all where that element is among its competing phases.", "r²SCAN can give a metal moments that are too large, or that the real one lacks, and can choose the wrong order."], "values": {"plasma_frequency_eV": 4.27, "rms_fermi_velocity_1e5_m_per_s": 3.92, "resistivity_times_mean_free_path_1e-16_ohm_m2": 12.5, "lowest_plasma_frequency_eV": 2.4, "highest_plasma_frequency_eV": 4.94, "resistivity_times_mean_free_path_along_best_axis_1e-16_ohm_m2": 9.68, "resistivity_times_mean_free_path_along_worst_axis_1e-16_ohm_m2": 29.8}, "structure": {"cell": {"a": 2.784, "c": 10.894}, "sites": [["Mg", "1a", 0, 0, 0], ["Cr", "2g", 0, 0, 0.334], ["Ir", "1d", 0.5, 0.5, 0.5], ["Ir", "2h", 0.5, 0.5, 0.1793]], "relaxed_in": "r²SCAN", "starting_structure": "a calculated one from the Alexandria database"}, "ground_state": {"method": "r²SCAN", "program": "dft", "energy_above_hull_meV_per_atom": 33, "magnetic_order": "antiferromagnetic"}, "notes_on_the_results": {"notes": ["The plasma frequency is 4.94 eV in the ab plane and 2.40 along c, with a root mean square of 4.27. On their own k-mesh, these sums have 0.64 states per eV and atom at the Fermi level.", "The resistivity times λ is 9.68 × 10⁻¹⁶ Ω m² in the ab plane and 29.8 along c, with a harmonic mean of 12.5."]}, "run_times": {"this_property": ["r²SCAN single point with band energies, 14 runs (12 atoms, 576 k-points, spin-polarised): from 20 s (bands at 65 k-points) to 54 s (bands at 320 k-points) on 16 vCPUs, summing to 7.9 min.", "BoltzTraP2, band interpolation and Boltzmann transport, 5 runs (12 atoms, 26 bands): from 7 s (65 irreducible k-points) to 45 s (2,044 irreducible k-points) on 4 vCPUs (AMD EPYC), summing to 80 s.", "Together these used 2.2 vCPU-hours."]}}